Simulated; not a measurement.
{"formula": "Ti12PtSn3", "space_group": "Pmmm", "property": "Mössbauer parameters", "of": {"nucleus": "119Sn"}, "method": {"name": "r²SCAN", "program": "dft", "known_error": "In our tests its isomer shifts missed 27 measured ones by 0.12 mm/s on average, and its splittings were typically a quarter off, and too large for tin(II)."}, "notes": ["The parameters are for atoms at rest. Velocities are for the γ ray of 23.87 keV. The splitting has the sign of eQVzz, for the excited level's tabulated quadrupole moment Q of −132 mb (Stone, IAEA, INDC(NDS)-0833, 2021). A site's number counts its element's sites in the structure's order.", "The hyperfine field rests on the calculated magnetic order, leaves out its orbital and dipolar parts, and isn't given as a value. At Sb in Pd₂MnSb it was 15% too large (Phys. Rev. C 13, OSTI 7362589).", "The isomer shift is against CaSnO₃ or SnO₂, from the density at the nucleus by a straight line that is fitted to the measured shifts of 27 sites. How well it ranks similar crystals hasn't been tested.", "Spin–orbit coupling is left out, which can move the gradients at and beside Pt and Sn. In our tests it moved some heavy elements' by next to nothing, and Bi's in Bi₂Se₃ by over half.", "The gradients are those of the magnetic state, whose order, uneven filling of the orbitals or slight distortion can give a site a gradient or an asymmetry that the structure's symmetry forbids.", "Where the asymmetry is near 1, the signs and Vzz's axis say little.", "The remaining notes are on the crystal's structure and ground state.", "r²SCAN can give a metal moments that are too large, or that the real one lacks, and can choose the wrong order."], "caution": "The crystal's structure or ground state is in some doubt; see the notes after the results.", "values": {"sites": {"Sn1": {"isomer_shift_mm_per_s": 1.5, "quadrupole_splitting_mm_per_s": -0.31, "Vzz_1e21_V_per_m2": 3.72, "asymmetry": 0.04, "Vzz_axis": "along c", "contact_hyperfine_field_T": null}, "Sn2": {"isomer_shift_mm_per_s": 1.53, "quadrupole_splitting_mm_per_s": -0.02, "Vzz_1e21_V_per_m2": 0.26, "asymmetry": 0.94, "Vzz_axis": "at 84° to its shortest bond (to Ti)", "contact_hyperfine_field_T": null}}, "mean_isomer_shift_mm_per_s": 1.52}, "structure": {"cell": {"a": 5.189, "b": 5.188, "c": 10.352}, "sites": [["Ti", "2i", 0.2604, 0, 0], ["Ti", "2j", 0.2517, 0, 0.5], ["Ti", "2r", 0, 0.5, 0.1174], ["Ti", "2r", 0, 0.5, 0.3723], ["Ti", "4v", 0.5, 0.2552, 0.239], ["Pt", "1f", 0.5, 0.5, 0], ["Sn", "1h", 0.5, 0.5, 0.5], ["Sn", "2q", 0, 0, 0.2488]], "relaxed_in": "r²SCAN", "starting_structure": "a calculated one from the Alexandria database"}, "ground_state": {"method": "r²SCAN", "program": "dft", "energy_above_hull_meV_per_atom": 10, "magnetic_order": "ferrimagnetic"}, "notes_on_the_results": {"notes": ["At Sn1 the calculation gives a contact hyperfine field of −10.0 T, counted as positive along the crystal's net spin moment.", "At Sn2 the calculation gives a contact hyperfine field of −4.5 T, counted as positive along the crystal's net spin moment.", "By Löwdin's projections, Sn1's valence shell holds 1.36 s and 3.51 p electrons, of which the p orbital along the axis of Vzz holds 1.16 electrons, and the two across it 1.17 each on average; Sn2's valence shell holds 1.36 s and 3.47 p electrons, of which the p orbital along the axis of Vzz holds 1.16 electrons, and the two across it 1.16 each on average. These counts move charge from anions to cations, so they compare only between sites with like neighbours, and to about 0.03 electron. In our tests an imbalance of under 0.2 electron followed the gradient poorly. In a few test crystals an s electron was worth about +3.6 mm/s of shift, and a p electron −0.4.", "The remaining notes are on the crystal's structure and ground state.", "In its magnetic order, a distortion shifts atoms by up to 0.02 Å, which is averaged out in the structure that is given."]}, "run_times": {"this_property": ["r²SCAN single point with electric field gradients, 2 runs (32 atoms, spin-polarised): 1.9 min (108 k-points) and 2.8 min (192 k-points) on 16 vCPUs (AMD EPYC).", "r²SCAN single point (32 atoms, 150 k-points, spin-polarised): 2.9 min on 16 vCPUs (AMD EPYC).", "Together these used 2.0 vCPU-hours."]}}